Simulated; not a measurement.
{"series": "Grain boundaries in Pd (fcc): symmetric tilt about [001]", "what_changes": "the tilt angle, which is 0° on (100)", "about": "These values are gathered from the members' own records, and the series may have further members that aren't given here. A pair of members is compared in the methods that have both. The methods disagree on it if two put it in opposite orders, each by more than any stated margin, and it's otherwise too close to tell if one is within that margin. Signs are counted likewise. A percentage is null where the mean size is within the margin. Agreement between methods doesn't show that they're right.", "quantities": [{"quantity": "the boundary's energy, in J/m²", "methods_and_checks": ["DFT at 0 K in the DFT code, on the lowest form that a search with potentials found, but for any that was set aside. The parted faces keep the boundary's repeat, with no larger reconstruction, and may keep part of the boundary. This sort missed its lab check, of clean boundaries in metals. The median of three of our higher-energy boundaries stood for a polycrystal. The energies were measured hot, and ours are at 0 K. Works of separation are unchecked."]}, {"quantity": "the work of separation, in J/m²", "methods_and_checks": ["DFT at 0 K in the DFT code, on the lowest form that a search with potentials found, but for any that was set aside. The parted faces keep the boundary's repeat, with no larger reconstruction, and may keep part of the boundary. This sort missed its lab check, of clean boundaries in metals. The median of three of our higher-energy boundaries stood for a polycrystal. The energies were measured hot, and ours are at 0 K. Works of separation are unchecked."], "members": [{"member": "18.9°, Σ37 (610)[001] symmetric tilt boundary"}, {"member": "22.6°, Σ13 (510)[001] symmetric tilt boundary"}, {"member": "28.1°, Σ17 (410)[001] symmetric tilt boundary"}, {"member": "36.9°, Σ5 (310)[001] symmetric tilt boundary"}, {"member": "43.6°, Σ29 (520)[001] symmetric tilt boundary"}, {"member": "53.1°, Σ5 (210)[001] symmetric tilt boundary"}, {"member": "61.9°, Σ17 (530)[001] symmetric tilt boundary"}, {"member": "67.4°, Σ13 (320)[001] symmetric tilt boundary"}, {"member": "73.7°, Σ25 (430)[001] symmetric tilt boundary"}, {"member": "77.3°, Σ41 (540)[001] symmetric tilt boundary"}]}, {"quantity": "the excess volume, in Å³/Å²", "methods_and_checks": ["DFT at 0 K in the DFT code, on the lowest form that a search with potentials found, but for any that was set aside. The parted faces keep the boundary's repeat, with no larger reconstruction, and may keep part of the boundary. This sort missed its lab check, of clean boundaries in metals. The median of three of our higher-energy boundaries stood for a polycrystal. The energies were measured hot, and ours are at 0 K. Works of separation are unchecked."], "members": [{"member": "18.9°, Σ37 (610)[001] symmetric tilt boundary"}, {"member": "22.6°, Σ13 (510)[001] symmetric tilt boundary"}, {"member": "28.1°, Σ17 (410)[001] symmetric tilt boundary"}, {"member": "36.9°, Σ5 (310)[001] symmetric tilt boundary"}, {"member": "43.6°, Σ29 (520)[001] symmetric tilt boundary"}, {"member": "53.1°, Σ5 (210)[001] symmetric tilt boundary"}, {"member": "61.9°, Σ17 (530)[001] symmetric tilt boundary"}, {"member": "67.4°, Σ13 (320)[001] symmetric tilt boundary"}, {"member": "73.7°, Σ25 (430)[001] symmetric tilt boundary"}, {"member": "77.3°, Σ41 (540)[001] symmetric tilt boundary"}]}]}